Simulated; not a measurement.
{"formula": "Pd13Al2", "space_group": "P-1", "property": "Bader charges", "method": {"name": "r²SCAN, with Bader's analysis of the density", "program": "our DFT code", "known_error": "In our tests on over 100 crystals, our DFT code's and VASP's mean charges of an element differed by 0.01 e in the median, and by about 0.3 e at most, in perchlorates, where our DFT code's match a calculation with all the electrons."}, "notes": ["Sites are numbered by element in the order of the structure's list, and are given only where an element's atoms differ by 0.05 e or more.", "A Bader charge is not an oxidation state: in a salt it's usually smaller, and in an alloy it also counts how the atoms share the space.", "Our own script averages the atoms' charges, and gives any maximum of the density on a bond between two like atoms of a non-metal or metalloid to those atoms.", "Electrons between the atoms, as in an electride, count as an atom's unless the density has a maximum there."], "values": {"mean_charges_e": {"Pd": -0.29, "Al": 1.88}, "charges_of_unlike_sites_e": {"Pd1": -0.21, "Pd2": -0.37, "Pd3": -0.4, "Pd4": -0.13, "Pd5": -0.33, "Pd6": -0.34, "Pd7": -0.21}, "mean_basin_volumes_Å3": {"Pd": 16.0, "Al": 6.5}}, "structure": {"cell": {"a": 6.007, "b": 6.241, "c": 6.751, "alpha": 67.96, "beta": 70.14, "gamma": 83.78}, "sites": [["Pd", "1a", 0, 0, 0], ["Pd", "2i", 0.0669, 0.7306, 0.4004], ["Pd", "2i", 0.1868, 0.2178, 0.1871], ["Pd", "2i", 0.267, 0.9357, 0.5934], ["Pd", "2i", 0.3186, 0.6639, 0.9962], ["Pd", "2i", 0.4045, 0.4019, 0.3943], ["Pd", "2i", 0.4622, 0.1362, 0.8019], ["Al", "2i", 0.1449, 0.466, 0.7806]], "relaxed_in": "r²SCAN", "starting_structure": "a calculated one from the Alexandria database"}, "ground_state": {"method": "r²SCAN", "program": "our DFT code", "energy_above_hull_meV_per_atom": 19, "magnetic_order": "none"}, "run_times": {"this_property": ["Our DFT code, r²SCAN single point with Bader charges (15 atoms, 432 k-points): 46 s on 16 vCPUs (AMD EPYC)."]}}